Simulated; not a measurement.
{"formula": "TiV3Sb2(PO4)6", "space_group": "P1", "property": "band gap", "method": {"name": "HSE06, without phonons or spin–orbit coupling, but for the values that name the coupling", "program": "dft", "known_error": "In our tests on seven magnetic oxides of Ti or V, HSE06's gap was 0.9 to 2.2 eV wider than the measured one."}, "notes": ["The least direct gap is taken within one spin.", "HSE06 can hold up moments and open a false gap in a compound that is really a metal, as many with one d electron or a mixed valence are.", "That is with the moments along c, and is only an estimate, since a magnet's band edges may be other states in the two methods.", "Coordinates of k are in the reciprocal axes of the conventional cell.", "The remaining notes are on the crystal's structure and ground state.", "r²SCAN+U can choose the wrong magnetic order, or give one to a crystal that really has none.", "With a U, an order of the d orbitals can distort a crystal far more than it really does."], "caution": "The crystal's structure or ground state is in some doubt; see the notes after the results.", "structure": {"cell": {"a": 8.605, "b": 8.61, "c": 8.912, "alpha": 61.23, "beta": 61.24, "gamma": 60.05}, "sites": [["Ti", "1a", 0, 0, 0], ["V", "1a", 0.2063, 0.2059, 0.3886], ["V", "1a", 0.5009, 0.5003, 0.5005], ["V", "1a", 0.7045, 0.704, 0.8874], ["Sb", "1a", 0.3435, 0.337, 0.9831], ["Sb", "1a", 0.8431, 0.8416, 0.4819], ["P", "1a", 0.1047, 0.8152, 0.6873], ["P", "1a", 0.3201, 0.6036, 0.1841], ["P", "1a", 0.3984, 0.1063, 0.6815], ["P", "1a", 0.6013, 0.8933, 0.1873], ["P", "1a", 0.8175, 0.3991, 0.6787], ["P", "1a", 0.8971, 0.3203, 0.1814], ["O", "1a", 0.0482, 0.8491, 0.8616], ["O", "1a", 0.0916, 0.3001, 0.1835], ["O", "1a", 0.1323, 0.7648, 0.1796], ["O", "1a", 0.1358, 0.9793, 0.5181], ["O", "1a", 0.2464, 0.0539, 0.8533], ["O", "1a", 0.2664, 0.627, 0.6849], ["O", "1a", 0.3029, 0.4282, 0.1822], ["O", "1a", 0.3531, 0.548, 0.3575], ["O", "1a", 0.3721, 0.1412, 0.5094], ["O", "1a", 0.4255, 0.0879, 0.192], ["O", "1a", 0.4298, 0.2697, 0.6733], ["O", "1a", 0.4822, 0.6406, 0.0109], ["O", "1a", 0.5438, 0.7414, 0.3585], ["O", "1a", 0.5918, 0.9297, 0.684], ["O", "1a", 0.6309, 0.4329, 0.669], ["O", "1a", 0.634, 0.8734, 0.0138], ["O", "1a", 0.7457, 0.3475, 0.3549], ["O", "1a", 0.764, 0.9197, 0.1868], ["O", "1a", 0.7998, 0.5935, 0.6781], ["O", "1a", 0.8451, 0.2496, 0.8535], ["O", "1a", 0.8697, 0.4845, 0.0107], ["O", "1a", 0.9279, 0.7942, 0.6909], ["O", "1a", 0.9319, 0.1353, 0.1673], ["O", "1a", 0.9829, 0.3705, 0.5081]], "relaxed_in": "r²SCAN+U (U = 1.4 eV on Ti and 1 eV on V)", "starting_structure": "a calculated one from the Materials Project"}, "values": {"band_gap_eV": 1.7, "gap_type": "indirect, but nearly direct", "valence_top_at": "zone-boundary point k = (0.5, 0.5, 0)", "conduction_bottom_at": "Γ", "least_direct_gap_eV": 1.73, "least_direct_gap_at": "Γ", "band_gap_with_spin_orbit_eV": 1.69, "sizes_of_the_largest_moments_within_atomic_spheres_μB": {"V": 1.54, "Ti": 0.71}}, "ground_state": {"method": "r²SCAN+U", "program": "dft", "energy_above_hull_meV_per_atom": 62, "band_gap_eV": 0.48, "band_gap_with_spin_orbit_eV": 0.48, "magnetic_order": "ferromagnetic", "kind_of_order_is_decided_in_this_method": false}, "notes_on_the_results": {"notes": ["Both edges belong to the majority spin.", "The gap with spin–orbit coupling is HSE06's, less the 0.01 eV that the coupling takes from the gap in r²SCAN+U on this structure.", "The remaining notes are on the crystal's structure and ground state.", "The crystal's relaxation began in space group R3 with 36 atoms in the primitive cell, and didn't keep that symmetry.", "The magnetic order is undecided, since the lowest states are too close to rank with confidence.", "The gap depends on the order: in r²SCAN+U and on the same k-points, another state, with opposed spins and no net moment, has a gap that is 0.05 eV wider."]}, "run_times": {"this_property": ["HSE06 single point with band energies (36 atoms, 3×3×3 k-mesh, bands at 7 k-points, spin-polarised): 2.9 min on 32 vCPUs (AMD EPYC)."]}}